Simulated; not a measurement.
{"material": "amorphous SiO₂/largely crystalline HfO₂ with an oxide layer of 75% Ba and 25% Ag", "family": "dipole layers between amorphous silica and largely crystalline hafnia", "design": {"dopant": "Ba", "codopant": "Ag", "share": 25}, "added_cations_1e14_per_cm2": {"Ag": 1.81, "Ba": 5.44}, "method": "Learned potentials made this structure. NEP89 quenched the two films, and PET-MAD relaxed them, and then, with every mass set to 25 u, melted the middle of the stack at 5000 K, held it at 3200 K for 4.5 ps, cooled it to 1400 K in 9 ps and then to 100 K, and relaxed it. r²SCAN at 500 eV (PAW, Γ point, dipole correction) then relaxed it for up to 12 steps, towards 0.12 eV/Å. Atoms tagged 0 stayed where the potentials put them, and those tagged 2 moved as one body. The undoped stacks' and crystalline oxides' values were calculated beforehand in the DFT code, with the same PAW files. A threshold shift is the vacuum step of a blank, which is the same stack with a layer of HfO₂, less this stack's.", "check_against_measurements": "This method missed its check: for six elements, differences between mean shifts were 0.32 V off, where 0.25 was allowed and predicting no change gives 0.44. That supports a large change's direction, and not its size. The other quantities are unchecked. No measured shift was compared for Ag. No measured shift was compared for Ba.", "limits": "There is no silicon channel, gate metal or fixed charge, and the layer was put at the interface by hand. The potentials have no explicit long-range electrostatics. PET-MAD's energies favour large dipoles more than r²SCAN's do, so it probably exaggerates differences between layers. The slab's free faces can set its gap. The melt's height is fixed by an assumed volume for each oxide, which the added thickness mostly repeats.", "note": "This is one small glass. Its step scatters from glass to glass by 0.6 to 1.2 V, depending on the layer, so only the mean of many is a prediction. A state's shares are as the DFT code divides it among the atoms, and another division would give other shares.", "zero_of_the_shifts": "The blank only adds HfO₂ to HfO₂, which should shift nothing, yet its vacuum step lies 0.26 ± 0.05 V from that of the stack with no layer, for an unknown cause. So the zero of these shifts is unsure by about that much, and those from the blank were mostly more negative than the measured ones.", "threshold_shift_of_all_cells_V": {"mean": -1.365, "standard_error": 0.095, "cells": 126, "mean_from_the_stack_with_no_layer": -1.102}, "r2SCAN": {"vacuum_step_hafnia_less_silica_eV": 0.701, "slab_gap_eV": 2.921, "highest_filled_state_shares": {"O": 0.48, "Si": 0.0, "Hf": 0.03, "Ba": 0.0, "Ag": 0.49}, "lowest_empty_state_shares": {"O": 0.66, "Si": 0.25, "Hf": 0.0, "Ba": 0.09, "Ag": 0.0}, "threshold_shift_V": -3.087, "largest_force_left_eV_per_angstrom": 0.108, "dopants": {"Ag": {"effective_coordination_number": 2.62, "oxygen_bond_angstrom": 2.194, "share_of_its_oxygens_on_Si": 0.0, "share_of_its_oxygens_on_Hf": 1.0}, "Ba": {"effective_coordination_number": 5.53, "oxygen_bond_angstrom": 2.745, "share_of_its_oxygens_on_Si": 0.59, "share_of_its_oxygens_on_Hf": 0.56}}, "Si_O_Si_bridges": 43, "oxygens_on_one_Si": 10, "O_O_bonds": 0}, "structure_from_the_learned_potentials": {"cell_angstrom": [10.5, 10.5, 29.0], "elements": "O Si Si Si O O O Si O O O Si Si O Si O Si Si Si O Si O O Si O O O Si Si O O O O O Si O O Si O O Si O O O O Si O O Si O O O O Si O Si O O O Si Si O O Si O O O O O O O O Hf O O Hf O O O O Hf O O Hf Hf O Hf O O O Hf O Hf O O O O O Hf O Hf O O O Hf O O Hf O O Hf Hf O O Hf O O O O Hf Hf O O O O Hf O Hf O O Hf O O O Hf O O O Hf O Hf O O Hf Ba O Ag O O Ag Ba Ba O O Ba Ba O Ba O", "tags": "111000111110010001101110010110011100010110000011001010110000011100100001212122111212211222111112212121112212111121222211221111222212112222221121111111111111111", "positions_angstrom": [[4.713, 1.554, 12.896], [3.258, 1.522, 12.33], [6.733, 6.9, 9.048], [1.159, 3.825, 5.928], [6.919, 7.622, 5.944], [6.469, 1.469, 6.165], [10.469, 4.375, 9.968], [1.841, 3.539, 14.187], [9.162, 1.726, 12.735], [7.851, 0.288, 11.068], [10.302, 9.83, 12.293], [8.874, 3.632, 6.253], [10.361, 4.846, 8.428], [4.633, 9.105, 13.633], [3.841, 4.795, 5.732], [1.033, 4.197, 7.514], [7.846, 0.888, 6.842], [7.09, 1.088, 9.852], [4.125, 0.001, 10.019], [4.77, 3.497, 5.333], [6.244, 4.163, 10.106], [10.164, 0.917, 10.24], [0.416, 2.955, 14.771], [8.081, 8.376, 6.827], [1.217, 0.791, 8.164], [2.967, 3.17, 15.271], [1.856, 8.238, 7.345], [3.896, 8.398, 12.388], [0.583, 10.425, 9.352], [8.982, 2.022, 6.547], [10.392, 9.069, 8.797], [5.598, 0.576, 9.781], [6.364, 7.331, 10.565], [7.034, 6.677, 13.171], [2.26, 1.358, 7.062], [3.602, 4.779, 7.331], [3.718, 9.927, 8.555], [9.373, 0.603, 11.646], [2.317, 4.683, 5.139], [7.021, 2.728, 10.177], [4.341, 9.376, 15.245], [7.567, 8.204, 8.387], [1.594, 2.268, 5.913], [10.159, 4.002, 5.302], [4.715, 6.122, 5.41], [6.066, 3.047, 6.216], [6.132, 4.829, 11.599], [4.209, 9.268, 11.075], [0.318, 7.854, 7.821], [0.245, 6.421, 8.594], [1.636, 9.764, 10.418], [8.157, 9.908, 6.286], [2.2, 0.31, 12.849], [4.162, 3.597, 8.273], [1.492, 5.033, 13.635], [6.078, 6.463, 11.952], [7.372, 3.883, 5.691], [3.384, 2.216, 7.874], [7.768, 0.681, 8.428], [3.17, 9.232, 7.179], [5.41, 7.195, 6.42], [4.55, 4.047, 9.792], [7.134, 5.299, 9.319], [1.411, 9.658, 12.015], [5.585, 6.609, 7.935], [2.811, 0.039, 6.285], [3.287, 1.254, 10.685], [9.612, 7.793, 6.7], [8.996, 4.578, 7.576], [4.389, 8.449, 6.488], [5.712, 3.369, 7.788], [4.455, 6.865, 12.21], [4.134, 0.039, 23.432], [1.499, 8.608, 20.154], [5.607, 0.04, 22.047], [1.89, 10.458, 19.104], [2.842, 8.796, 23.804], [8.127, 7.038, 21.853], [9.614, 8.961, 15.708], [5.001, 7.4, 17.984], [1.853, 3.361, 19.074], [8.13, 3.539, 21.854], [9.256, 8.731, 19.906], [4.134, 3.539, 23.435], [6.718, 5.292, 22.339], [7.548, 8.002, 17.836], [3.96, 2.069, 16.724], [5.602, 7.04, 22.045], [0.035, 1.789, 23.855], [0.035, 8.79, 23.858], [5.878, 9.327, 18.289], [1.996, 6.425, 18.014], [8.581, 3.843, 19.84], [5.34, 0.842, 17.921], [3.736, 9.523, 18.727], [2.881, 0.04, 21.846], [5.282, 8.788, 23.86], [6.542, 8.674, 20.165], [9.386, 3.539, 23.435], [0.463, 3.788, 17.712], [1.468, 5.294, 22.333], [1.79, 1.703, 20.2], [9.029, 5.038, 15.261], [5.866, 2.616, 16.176], [1.472, 1.791, 22.332], [0.35, 7.042, 22.042], [8.05, 3.754, 17.876], [6.722, 1.789, 22.34], [5.751, 9.242, 16.035], [10.375, 0.173, 18.604], [9.564, 3.506, 16.354], [0.668, 6.822, 19.509], [5.606, 3.54, 22.048], [1.549, 5.096, 20.192], [1.471, 8.792, 22.33], [0.355, 0.041, 22.041], [0.033, 5.291, 23.858], [5.28, 5.291, 23.861], [9.46, 5.661, 19.981], [7.063, 1.906, 17.645], [9.384, 7.04, 23.435], [8.132, 0.033, 21.854], [3.648, 3.519, 18.225], [7.256, 1.954, 19.873], [8.554, 1.777, 16.185], [8.878, 0.51, 19.932], [2.879, 3.542, 21.851], [9.389, 0.037, 23.434], [8.093, 5.292, 23.808], [8.095, 1.792, 23.81], [9.477, 9.037, 17.639], [2.839, 5.296, 23.804], [9.918, 7.086, 17.941], [6.908, 5.33, 20.162], [6.72, 8.79, 22.338], [2.875, 7.049, 21.849], [0.354, 3.542, 22.042], [2.843, 1.792, 23.803], [4.131, 7.042, 23.433], [5.283, 1.789, 23.861], [3.084, 7.969, 17.598], [1.358, 9.102, 17.452], [8.093, 8.789, 23.811], [8.003, 7.201, 19.67], [2.222, 5.126, 11.172], [3.308, 8.157, 15.607], [5.207, 4.485, 19.221], [2.216, 8.281, 12.483], [7.821, 10.491, 18.199], [4.229, 7.014, 20.062], [6.757, 0.973, 14.159], [6.888, 6.62, 15.785], [2.331, 2.855, 12.686], [2.24, 1.404, 17.665], [0.888, 0.402, 15.468], [0.605, 6.764, 15.576], [3.72, 0.34, 15.498], [9.19, 4.267, 12.658], [9.776, 2.294, 19.962]]}, "structure_after_r2SCAN": {"cell_angstrom": [10.5, 10.5, 29.0], "elements": "O Si Si Si O O O Si O O O Si Si O Si O Si Si Si O Si O O Si O O O Si Si O O O O O Si O O Si O O Si O O O O Si O O Si O O O O Si O Si O O O Si Si O O Si O O O O O O O O Hf O O Hf O O O O Hf O O Hf Hf O Hf O O O Hf O Hf O O O O O Hf O Hf O O O Hf O O Hf O O Hf Hf O O Hf O O O O Hf Hf O O O O Hf O Hf O O Hf O O O Hf O O O Hf O Hf O O Hf Ba O Ag O O Ag Ba Ba O O Ba Ba O Ba O", "tags": "111000111110010001101110010110011100010110000011001010110000011100100001212122111212211222111112212121112212111121222211221111222212112222221121111111111111111", "positions_angstrom": [[4.665, 1.636, 12.784], [3.199, 1.582, 12.257], [6.731, 6.899, 9.053], [1.159, 3.825, 5.928], [6.919, 7.622, 5.944], [6.469, 1.469, 6.165], [10.442, 4.369, 9.951], [1.72, 3.598, 14.044], [9.116, 1.703, 12.696], [7.83, 0.258, 11.028], [10.277, 9.806, 12.229], [8.874, 3.632, 6.253], [10.361, 4.846, 8.428], [4.597, 9.163, 13.505], [3.841, 4.795, 5.732], [1.033, 4.197, 7.514], [7.846, 0.888, 6.842], [7.076, 1.098, 9.847], [4.111, 0.027, 10.005], [4.77, 3.497, 5.333], [6.242, 4.173, 10.118], [10.14, 0.923, 10.217], [0.289, 3.032, 14.608], [8.081, 8.376, 6.827], [1.217, 0.791, 8.164], [2.862, 3.263, 15.108], [1.856, 8.238, 7.345], [3.856, 8.403, 12.31], [0.57, 10.435, 9.348], [8.982, 2.022, 6.547], [10.392, 9.069, 8.797], [5.575, 0.618, 9.753], [6.355, 7.335, 10.554], [6.935, 6.754, 13.183], [2.26, 1.358, 7.062], [3.602, 4.779, 7.331], [3.718, 9.927, 8.555], [9.346, 0.584, 11.619], [2.317, 4.683, 5.139], [7.025, 2.738, 10.174], [4.221, 9.421, 15.096], [7.567, 8.204, 8.387], [1.594, 2.268, 5.913], [10.159, 4.002, 5.302], [4.715, 6.122, 5.41], [6.066, 3.047, 6.216], [6.128, 4.855, 11.596], [4.198, 9.25, 10.99], [0.318, 7.854, 7.821], [0.245, 6.421, 8.594], [1.634, 9.769, 10.38], [8.157, 9.908, 6.286], [2.156, 0.357, 12.776], [4.162, 3.597, 8.273], [1.367, 5.085, 13.466], [6.031, 6.489, 11.949], [7.372, 3.883, 5.691], [3.384, 2.216, 7.874], [7.768, 0.681, 8.428], [3.17, 9.232, 7.179], [5.41, 7.195, 6.42], [4.555, 4.053, 9.783], [7.131, 5.298, 9.309], [1.391, 9.682, 11.974], [5.585, 6.609, 7.935], [2.811, 0.039, 6.285], [3.241, 1.272, 10.613], [9.612, 7.793, 6.7], [8.996, 4.578, 7.576], [4.389, 8.449, 6.488], [5.712, 3.369, 7.788], [4.396, 6.864, 12.133], [3.934, 0.083, 23.198], [1.317, 8.647, 19.906], [5.406, 0.084, 21.814], [1.735, 10.491, 18.896], [2.641, 8.841, 23.571], [7.926, 7.083, 21.619], [9.462, 9.072, 15.495], [4.821, 7.424, 17.766], [1.702, 3.4, 18.885], [7.93, 3.584, 21.62], [9.074, 8.778, 19.686], [3.934, 3.584, 23.201], [6.518, 5.337, 22.105], [7.367, 8.024, 17.624], [3.834, 2.109, 16.554], [5.401, 7.085, 21.811], [-0.165, 1.833, 23.622], [-0.166, 8.835, 23.624], [5.698, 9.365, 18.094], [1.788, 6.468, 17.75], [8.44, 3.879, 19.642], [5.18, 0.909, 17.732], [3.585, 9.566, 18.51], [2.681, 0.085, 21.613], [5.082, 8.833, 23.626], [6.355, 8.708, 19.944], [9.186, 3.584, 23.202], [0.304, 3.831, 17.532], [1.268, 5.338, 22.099], [1.61, 1.735, 19.973], [8.861, 5.055, 15.096], [5.732, 2.671, 15.976], [1.271, 1.836, 22.098], [0.15, 7.087, 21.808], [7.891, 3.815, 17.668], [6.521, 1.834, 22.106], [5.622, 9.289, 15.891], [10.212, 0.201, 18.374], [9.403, 3.538, 16.2], [0.487, 6.857, 19.276], [5.406, 3.585, 21.814], [1.369, 5.141, 19.955], [1.27, 8.836, 22.097], [0.155, 0.086, 21.808], [-0.168, 5.335, 23.624], [5.079, 5.335, 23.627], [9.282, 5.711, 19.742], [6.909, 1.955, 17.468], [9.184, 7.085, 23.201], [7.932, 0.078, 21.621], [3.506, 3.557, 18.04], [7.099, 2.007, 19.647], [8.418, 1.802, 16.016], [8.718, 0.535, 19.723], [2.679, 3.586, 21.617], [9.189, 0.082, 23.2], [7.892, 5.337, 23.575], [7.895, 1.836, 23.576], [9.264, 9.091, 17.416], [2.639, 5.34, 23.57], [9.739, 7.154, 17.707], [6.737, 5.363, 19.928], [6.519, 8.834, 22.104], [2.674, 7.094, 21.615], [0.153, 3.587, 21.809], [2.642, 1.837, 23.57], [3.931, 7.086, 23.199], [5.082, 1.834, 23.627], [2.908, 7.997, 17.394], [1.234, 9.167, 17.204], [7.892, 8.834, 23.577], [7.829, 7.239, 19.464], [2.204, 5.184, 11.112], [3.188, 8.194, 15.401], [5.048, 4.488, 19.037], [2.186, 8.301, 12.422], [7.64, 10.526, 17.998], [4.043, 7.011, 19.846], [6.686, 0.885, 14.077], [6.584, 6.439, 15.777], [2.238, 2.896, 12.559], [2.099, 1.447, 17.458], [0.752, 0.473, 15.34], [0.392, 6.832, 15.398], [3.599, 0.385, 15.316], [9.13, 4.266, 12.616], [9.613, 2.32, 19.75]]}, "run_times": ["melt and quench of 2 cells with the learned potential PET-MAD, 64 runs (159 atoms): 2,078 to 5,082 s each on 4 vCPUs (AMD EPYC, Intel Xeon).", "r²SCAN relaxation, 126 runs (159 atoms): 127 to 819 s each on 16 vCPUs (AMD EPYC, Intel Xeon).", "HSE06 single point, 4 runs (159 atoms): 568 to 1,014 s each on 16 vCPUs (AMD EPYC, Intel Xeon)."]}